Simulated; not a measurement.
{"series": "abstraction by a radical, as the reaction changes (crystal: Ge; face: (111); cover of the other sites: Cl; at a surface Ge atom)", "what_changes": "the reaction", "about": "These values are gathered from the members' own records, and the series may have further members that aren't given here. A pair of members is compared in the methods that have both. The methods disagree on it if two put it in opposite orders, each by more than any stated margin, and it's otherwise too close to tell if one is within that margin. Signs are counted likewise. A percentage is null where the mean size is within the margin. Agreement between methods doesn't show that they're right.", "quantities": [{"quantity": "the barrier from the lowest earlier minimum on the surface to the saddle, in eV", "methods_and_checks": ["Plane-wave PAW DFT on slabs in the DFT code, with no zero-point terms. A learned potential proposed the structures, r²SCAN+rVV10 converged them, and any other method is a single point on those. This sort of step missed our check against measurements. Against 3 measured activation energies for an H atom to take hydrogen from silicon or diamond, with zero-point terms added and the lowest of our mechanisms for each, r²SCAN+rVV10 was off by 0.15 eV on average (131% of their mean size), and too low in each. Most of that error is diamond's, as silicon has almost no barrier. RPBE has no dispersion term, so can put a state that dispersion binds, as it does a large adsorbed molecule, far too high. The methods' agreement is therefore also counted without it. A value “on a cluster” is a hybrid's on the slab, corrected to the named method on a cluster that is cut from it, and so isn't independent of that hybrid's."], "members": [{"member": "H(g) + Cl* → HCl(g)", "r²SCAN+rVV10": 0.04, "CCSD(T) on a cluster": 0.21, "HSE06-D3(BJ)": 0.13, "rev-vdW-DF2": -0.01, "RPBE": 0.1, "ωB97M-V on a cluster": 0.22}, {"member": "SiH₃(g) + Cl* → SiH₃Cl(g)", "note": "Its own record lists a doubt.", "r²SCAN+rVV10": 0.09, "CCSD(T) on a cluster": 0.24, "HSE06-D3(BJ)": 0.14, "rev-vdW-DF2": 0.0, "RPBE": 0.08, "ωB97M-V on a cluster": 0.21}], "agreement": {"margin": 0.03, "all methods but CCSD(T) on a cluster and RPBE and ωB97M-V on a cluster": {"on_each_member's_sign": {"agree": 0, "disagree": 0, "too_close_to_tell": 2}, "on_each_pair's_order": {"agree": 0, "disagree": 0, "too_close_to_tell": 1}}, "all methods": {"on_each_member's_sign": {"agree": 0, "disagree": 0, "too_close_to_tell": 2}, "on_each_pair's_order": {"agree": 0, "disagree": 0, "too_close_to_tell": 1}}, "HSE06-D3(BJ) against r²SCAN+rVV10": {"on_each_member's_sign": {"agree": 2, "disagree": 0}, "on_each_pair's_order": {"agree": 0, "disagree": 0, "too_close_to_tell": 1}, "mean_difference": 0.07, "mean_absolute_difference_as_percent_of_the_mean_size": 107.7, "mean_absolute_difference_in_changes_between_members_as_percent_of_their_mean_size": 80.0}, "rev-vdW-DF2 against r²SCAN+rVV10": {"on_each_member's_sign": {"agree": 0, "disagree": 0, "too_close_to_tell": 2}, "on_each_pair's_order": {"agree": 0, "disagree": 0, "too_close_to_tell": 1}, "mean_difference": -0.07, "mean_absolute_difference_as_percent_of_the_mean_size": 107.7, "mean_absolute_difference_in_changes_between_members_as_percent_of_their_mean_size": 80.0}, "CCSD(T) on a cluster against r²SCAN+rVV10": {"on_each_member's_sign": {"agree": 2, "disagree": 0}, "on_each_pair's_order": {"agree": 0, "disagree": 0, "too_close_to_tell": 1}, "mean_difference": 0.16, "mean_absolute_difference_as_percent_of_the_mean_size": 246.2, "mean_absolute_difference_in_changes_between_members_as_percent_of_their_mean_size": 40.0}, "RPBE against r²SCAN+rVV10": {"on_each_member's_sign": {"agree": 2, "disagree": 0}, "on_each_pair's_order": {"agree": 0, "disagree": 0, "too_close_to_tell": 1}, "mean_difference": 0.025, "mean_absolute_difference_as_percent_of_the_mean_size": 53.8, "mean_absolute_difference_in_changes_between_members_as_percent_of_their_mean_size": 140.0}, "ωB97M-V on a cluster against r²SCAN+rVV10": {"on_each_member's_sign": {"agree": 2, "disagree": 0}, "on_each_pair's_order": {"agree": 0, "disagree": 0, "too_close_to_tell": 1}, "mean_difference": 0.15, "mean_absolute_difference_as_percent_of_the_mean_size": 230.8, "mean_absolute_difference_in_changes_between_members_as_percent_of_their_mean_size": 120.0}}}, {"quantity": "the largest rise on the whole way from the reactants to the products, any desorption included, in eV", "methods_and_checks": ["Plane-wave PAW DFT on slabs in the DFT code, with no zero-point terms. A learned potential proposed the structures, r²SCAN+rVV10 converged them, and any other method is a single point on those. This sort of step missed our check against measurements. Against 3 measured activation energies for an H atom to take hydrogen from silicon or diamond, with zero-point terms added and the lowest of our mechanisms for each, r²SCAN+rVV10 was off by 0.15 eV on average (131% of their mean size), and too low in each. Most of that error is diamond's, as silicon has almost no barrier. RPBE has no dispersion term, so can put a state that dispersion binds, as it does a large adsorbed molecule, far too high. The methods' agreement is therefore also counted without it. A value “on a cluster” is a hybrid's on the slab, corrected to the named method on a cluster that is cut from it, and so isn't independent of that hybrid's."], "members": [{"member": "H(g) + Cl* → HCl(g)", "r²SCAN+rVV10": 0.14, "CCSD(T) on a cluster": 0.21, "HSE06-D3(BJ)": 0.18, "rev-vdW-DF2": 0.14, "RPBE": 0.12, "ωB97M-V on a cluster": 0.24}, {"member": "SiH₃(g) + Cl* → SiH₃Cl(g)", "note": "Its own record lists a doubt.", "r²SCAN+rVV10": 0.31, "CCSD(T) on a cluster": 0.36, "HSE06-D3(BJ)": 0.4, "rev-vdW-DF2": 0.33, "RPBE": 0.15, "ωB97M-V on a cluster": 0.37}], "agreement": {"margin": 0.03, "all methods but CCSD(T) on a cluster and RPBE and ωB97M-V on a cluster": {"on_each_member's_sign": {"agree": 2, "disagree": 0}, "on_each_pair's_order": {"agree": 1, "disagree": 0}}, "all methods": {"on_each_member's_sign": {"agree": 2, "disagree": 0}, "on_each_pair's_order": {"agree": 0, "disagree": 0, "too_close_to_tell": 1}}, "HSE06-D3(BJ) against r²SCAN+rVV10": {"on_each_member's_sign": {"agree": 2, "disagree": 0}, "on_each_pair's_order": {"agree": 1, "disagree": 0}, "mean_difference": 0.065, "mean_absolute_difference_as_percent_of_the_mean_size": 28.9, "mean_absolute_difference_in_changes_between_members_as_percent_of_their_mean_size": 29.4}, "rev-vdW-DF2 against r²SCAN+rVV10": {"on_each_member's_sign": {"agree": 2, "disagree": 0}, "on_each_pair's_order": {"agree": 1, "disagree": 0}, "mean_difference": 0.01, "mean_absolute_difference_as_percent_of_the_mean_size": 4.4, "mean_absolute_difference_in_changes_between_members_as_percent_of_their_mean_size": 11.8}, "CCSD(T) on a cluster against r²SCAN+rVV10": {"on_each_member's_sign": {"agree": 2, "disagree": 0}, "on_each_pair's_order": {"agree": 1, "disagree": 0}, "mean_difference": 0.06, "mean_absolute_difference_as_percent_of_the_mean_size": 26.7, "mean_absolute_difference_in_changes_between_members_as_percent_of_their_mean_size": 11.8}, "RPBE against r²SCAN+rVV10": {"on_each_member's_sign": {"agree": 2, "disagree": 0}, "on_each_pair's_order": {"agree": 0, "disagree": 0, "too_close_to_tell": 1}, "mean_difference": -0.09, "mean_absolute_difference_as_percent_of_the_mean_size": 40.0, "mean_absolute_difference_in_changes_between_members_as_percent_of_their_mean_size": 82.4}, "ωB97M-V on a cluster against r²SCAN+rVV10": {"on_each_member's_sign": {"agree": 2, "disagree": 0}, "on_each_pair's_order": {"agree": 1, "disagree": 0}, "mean_difference": 0.08, "mean_absolute_difference_as_percent_of_the_mean_size": 35.6, "mean_absolute_difference_in_changes_between_members_as_percent_of_their_mean_size": 23.5}}}, {"quantity": "the saddle's energy from the gas, in eV", "methods_and_checks": ["Plane-wave PAW DFT on slabs in the DFT code, with no zero-point terms. A learned potential proposed the structures, r²SCAN+rVV10 converged them, and any other method is a single point on those. This sort of step missed our check against measurements. Against 3 measured activation energies for an H atom to take hydrogen from silicon or diamond, with zero-point terms added and the lowest of our mechanisms for each, r²SCAN+rVV10 was off by 0.15 eV on average (131% of their mean size), and too low in each. Most of that error is diamond's, as silicon has almost no barrier. RPBE has no dispersion term, so can put a state that dispersion binds, as it does a large adsorbed molecule, far too high. The methods' agreement is therefore also counted without it. A value “on a cluster” is a hybrid's on the slab, corrected to the named method on a cluster that is cut from it, and so isn't independent of that hybrid's."], "members": [{"member": "H(g) + Cl* → HCl(g)", "r²SCAN+rVV10": 0.0, "CCSD(T) on a cluster": 0.2, "HSE06-D3(BJ)": 0.11, "rev-vdW-DF2": -0.05, "RPBE": 0.12, "ωB97M-V on a cluster": 0.24}, {"member": "SiH₃(g) + Cl* → SiH₃Cl(g)", "note": "Its own record lists a doubt.", "r²SCAN+rVV10": -0.05, "CCSD(T) on a cluster": 0.06, "HSE06-D3(BJ)": -0.05, "rev-vdW-DF2": -0.15, "RPBE": 0.15, "ωB97M-V on a cluster": 0.03}], "agreement": {"margin": 0.03, "all methods but CCSD(T) on a cluster and RPBE and ωB97M-V on a cluster": {"on_each_member's_sign": {"agree": 1, "disagree": 1}, "on_each_pair's_order": {"agree": 1, "disagree": 0}}, "all methods": {"on_each_member's_sign": {"agree": 0, "disagree": 2}, "on_each_pair's_order": {"agree": 0, "disagree": 0, "too_close_to_tell": 1}}, "HSE06-D3(BJ) against r²SCAN+rVV10": {"on_each_member's_sign": {"agree": 1, "disagree": 0, "too_close_to_tell": 1}, "on_each_pair's_order": {"agree": 1, "disagree": 0}, "mean_difference": 0.055, "mean_absolute_difference_as_percent_of_the_mean_size": null, "mean_absolute_difference_in_changes_between_members_as_percent_of_their_mean_size": 220.0}, "rev-vdW-DF2 against r²SCAN+rVV10": {"on_each_member's_sign": {"agree": 1, "disagree": 0, "too_close_to_tell": 1}, "on_each_pair's_order": {"agree": 1, "disagree": 0}, "mean_difference": -0.075, "mean_absolute_difference_as_percent_of_the_mean_size": null, "mean_absolute_difference_in_changes_between_members_as_percent_of_their_mean_size": 100.0}, "CCSD(T) on a cluster against r²SCAN+rVV10": {"on_each_member's_sign": {"agree": 0, "disagree": 1, "too_close_to_tell": 1}, "on_each_pair's_order": {"agree": 1, "disagree": 0}, "mean_difference": 0.155, "mean_absolute_difference_as_percent_of_the_mean_size": null, "mean_absolute_difference_in_changes_between_members_as_percent_of_their_mean_size": 180.0}, "RPBE against r²SCAN+rVV10": {"on_each_member's_sign": {"agree": 0, "disagree": 1, "too_close_to_tell": 1}, "on_each_pair's_order": {"agree": 0, "disagree": 0, "too_close_to_tell": 1}, "mean_difference": 0.16, "mean_absolute_difference_as_percent_of_the_mean_size": null, "mean_absolute_difference_in_changes_between_members_as_percent_of_their_mean_size": 160.0}, "ωB97M-V on a cluster against r²SCAN+rVV10": {"on_each_member's_sign": {"agree": 0, "disagree": 0, "too_close_to_tell": 2}, "on_each_pair's_order": {"agree": 1, "disagree": 0}, "mean_difference": 0.16, "mean_absolute_difference_as_percent_of_the_mean_size": null, "mean_absolute_difference_in_changes_between_members_as_percent_of_their_mean_size": 320.0}}}, {"quantity": "the adsorption energy, in eV", "methods_and_checks": ["Plane-wave PAW DFT on slabs in the DFT code, with no zero-point terms. A learned potential proposed the structures, r²SCAN+rVV10 converged them, and any other method is a single point on those. This sort of step missed our check against measurements. Against 3 measured activation energies for an H atom to take hydrogen from silicon or diamond, with zero-point terms added and the lowest of our mechanisms for each, r²SCAN+rVV10 was off by 0.15 eV on average (131% of their mean size), and too low in each. Most of that error is diamond's, as silicon has almost no barrier. RPBE has no dispersion term, so can put a state that dispersion binds, as it does a large adsorbed molecule, far too high. The methods' agreement is therefore also counted without it. A value “on a cluster” is a hybrid's on the slab, corrected to the named method on a cluster that is cut from it, and so isn't independent of that hybrid's."], "members": [{"member": "H(g) + Cl* → HCl(g)", "r²SCAN+rVV10": -0.04, "CCSD(T) on a cluster": -0.02, "HSE06-D3(BJ)": -0.02, "rev-vdW-DF2": -0.04, "RPBE": 0.02, "ωB97M-V on a cluster": 0.02}, {"member": "SiH₃(g) + Cl* → SiH₃Cl(g)", "note": "Its own record lists a doubt.", "r²SCAN+rVV10": -0.14, "CCSD(T) on a cluster": -0.17, "HSE06-D3(BJ)": -0.2, "rev-vdW-DF2": -0.15, "RPBE": 0.07, "ωB97M-V on a cluster": -0.18}], "agreement": {"margin": 0.03, "all methods but CCSD(T) on a cluster and RPBE and ωB97M-V on a cluster": {"on_each_member's_sign": {"agree": 1, "disagree": 0, "too_close_to_tell": 1}, "on_each_pair's_order": {"agree": 1, "disagree": 0}}, "all methods": {"on_each_member's_sign": {"agree": 0, "disagree": 1, "too_close_to_tell": 1}, "on_each_pair's_order": {"agree": 0, "disagree": 1}}, "HSE06-D3(BJ) against r²SCAN+rVV10": {"on_each_member's_sign": {"agree": 1, "disagree": 0, "too_close_to_tell": 1}, "on_each_pair's_order": {"agree": 1, "disagree": 0}, "mean_difference": -0.02, "mean_absolute_difference_as_percent_of_the_mean_size": 44.4, "mean_absolute_difference_in_changes_between_members_as_percent_of_their_mean_size": 80.0}, "rev-vdW-DF2 against r²SCAN+rVV10": {"on_each_member's_sign": {"agree": 2, "disagree": 0}, "on_each_pair's_order": {"agree": 1, "disagree": 0}, "mean_difference": -0.005, "mean_absolute_difference_as_percent_of_the_mean_size": 5.6, "mean_absolute_difference_in_changes_between_members_as_percent_of_their_mean_size": 10.0}, "CCSD(T) on a cluster against r²SCAN+rVV10": {"on_each_member's_sign": {"agree": 1, "disagree": 0, "too_close_to_tell": 1}, "on_each_pair's_order": {"agree": 1, "disagree": 0}, "mean_difference": -0.005, "mean_absolute_difference_as_percent_of_the_mean_size": 27.8, "mean_absolute_difference_in_changes_between_members_as_percent_of_their_mean_size": 50.0}, "RPBE against r²SCAN+rVV10": {"on_each_member's_sign": {"agree": 0, "disagree": 1, "too_close_to_tell": 1}, "on_each_pair's_order": {"agree": 0, "disagree": 1}, "mean_difference": 0.135, "mean_absolute_difference_as_percent_of_the_mean_size": 150.0, "mean_absolute_difference_in_changes_between_members_as_percent_of_their_mean_size": 150.0}, "ωB97M-V on a cluster against r²SCAN+rVV10": {"on_each_member's_sign": {"agree": 1, "disagree": 0, "too_close_to_tell": 1}, "on_each_pair's_order": {"agree": 1, "disagree": 0}, "mean_difference": 0.01, "mean_absolute_difference_as_percent_of_the_mean_size": 55.6, "mean_absolute_difference_in_changes_between_members_as_percent_of_their_mean_size": 100.0}}}, {"quantity": "the reaction energy, in eV", "methods_and_checks": ["Plane-wave PAW DFT on slabs in the DFT code, with no zero-point terms. A learned potential proposed the structures, r²SCAN+rVV10 converged them, and any other method is a single point on those. This sort of step missed our check against measurements. Against 3 measured activation energies for an H atom to take hydrogen from silicon or diamond, with zero-point terms added and the lowest of our mechanisms for each, r²SCAN+rVV10 was off by 0.15 eV on average (131% of their mean size), and too low in each. Most of that error is diamond's, as silicon has almost no barrier. RPBE has no dispersion term, so can put a state that dispersion binds, as it does a large adsorbed molecule, far too high. The methods' agreement is therefore also counted without it. A value “on a cluster” is a hybrid's on the slab, corrected to the named method on a cluster that is cut from it, and so isn't independent of that hybrid's."], "members": [{"member": "H(g) + Cl* → HCl(g)", "r²SCAN+rVV10": -0.93, "CCSD(T) on a cluster": -0.94, "HSE06-D3(BJ)": -0.87, "rev-vdW-DF2": -1.13, "RPBE": -1.37, "ωB97M-V on a cluster": -0.93}, {"member": "SiH₃(g) + Cl* → SiH₃Cl(g)", "note": "Its own record lists a doubt.", "r²SCAN+rVV10": -1.05, "CCSD(T) on a cluster": -1.1, "HSE06-D3(BJ)": -1.04, "rev-vdW-DF2": -1.13, "RPBE": -1.35, "ωB97M-V on a cluster": -1.18}], "agreement": {"margin": 0.03, "all methods but CCSD(T) on a cluster and RPBE and ωB97M-V on a cluster": {"on_each_member's_sign": {"agree": 2, "disagree": 0}, "on_each_pair's_order": {"agree": 0, "disagree": 0, "too_close_to_tell": 1}}, "all methods": {"on_each_member's_sign": {"agree": 2, "disagree": 0}, "on_each_pair's_order": {"agree": 0, "disagree": 0, "too_close_to_tell": 1}}, "HSE06-D3(BJ) against r²SCAN+rVV10": {"on_each_member's_sign": {"agree": 2, "disagree": 0}, "on_each_pair's_order": {"agree": 1, "disagree": 0}, "mean_difference": 0.035, "mean_absolute_difference_as_percent_of_the_mean_size": 3.5, "mean_absolute_difference_in_changes_between_members_as_percent_of_their_mean_size": 41.7}, "rev-vdW-DF2 against r²SCAN+rVV10": {"on_each_member's_sign": {"agree": 2, "disagree": 0}, "on_each_pair's_order": {"agree": 0, "disagree": 0, "too_close_to_tell": 1}, "mean_difference": -0.14, "mean_absolute_difference_as_percent_of_the_mean_size": 14.1, "mean_absolute_difference_in_changes_between_members_as_percent_of_their_mean_size": 100.0}, "CCSD(T) on a cluster against r²SCAN+rVV10": {"on_each_member's_sign": {"agree": 2, "disagree": 0}, "on_each_pair's_order": {"agree": 1, "disagree": 0}, "mean_difference": -0.03, "mean_absolute_difference_as_percent_of_the_mean_size": 3.0, "mean_absolute_difference_in_changes_between_members_as_percent_of_their_mean_size": 33.3}, "RPBE against r²SCAN+rVV10": {"on_each_member's_sign": {"agree": 2, "disagree": 0}, "on_each_pair's_order": {"agree": 0, "disagree": 0, "too_close_to_tell": 1}, "mean_difference": -0.37, "mean_absolute_difference_as_percent_of_the_mean_size": 37.4, "mean_absolute_difference_in_changes_between_members_as_percent_of_their_mean_size": 116.7}, "ωB97M-V on a cluster against r²SCAN+rVV10": {"on_each_member's_sign": {"agree": 2, "disagree": 0}, "on_each_pair's_order": {"agree": 1, "disagree": 0}, "mean_difference": -0.065, "mean_absolute_difference_as_percent_of_the_mean_size": 6.6, "mean_absolute_difference_in_changes_between_members_as_percent_of_their_mean_size": 108.3}}}]}